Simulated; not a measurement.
{"subject": "A step of wet etching: the Si–Si bond of Si(SiH₃)(OH)₂–SiH₃, attacked in water by OH⁻, with no further water molecules", "context": "The cluster is a free molecule that stands for one site of silicon, with no lattice to hold it. The etchant is met in TMAH, KOH and ammonia baths. Clusters and etchants are crossed systematically, so this needn't be a workable etch, and one step's rate isn't a film's etch rate.", "cluster_smiles": "O[Si:1](O)([SiH3])[SiH3:2]", "etchant_smiles": "[OH-:3]", "numbered_atoms": "1 is the centre, 2 leaves it, and 3 or an atom like it attacks. Protons on N, O, S and halogens are free to move, so the names are of the starting forms.", "total_charge": -1, "method": {"search": "A learned potential (OrbMol-v2), with a correction for the solvent that we fitted to DFT, searched at random for the complexes, intermediates and saddles, with protons passing directly or by way of the other molecules. It kept only paths on which the named etchant breaks the named bond, though a water may bind the centre too, and which leave the cluster's other bonds whole. So an attack by another of the molecules, on another bond or on a capping group may be faster. Most of that search ran on a quicker network that we taught to copy the potential, which then refined the lowest. All structures are closed shells, so no path by way of radicals, or of the solid's own electrons and holes, was searched.", "structures_and_vibrations": "B3LYP-D4 in PySCF, in a C-PCM continuum of water with SMD's radii (but at least 2 Å for metals), then converged the lowest candidates, followed each saddle downhill to both its ends by relaxations in short steps, and gave the vibrations, by differences of its forces. Its basis is def2-SVP on H to F, and def2-TZVP on heavier atoms without the main groups' f functions, with diffuse functions on N, chalcogens and halogens. Every structure, vibration and energy here is from DFT or beyond. ", "energies": "Final energies are single points by PySCF, in the def2-TZVPD basis with density fitting, in SMD's continuum of water at 25 °C, with SMD18's radii for Br and I and at least 2 Å for each metal. Elements past Kr have def2's scalar-relativistic core potentials, and there is no other relativity, no spin–orbit coupling and no counterpoise correction. The second continuum is C-PCM, with 1.2 times the van der Waals radii (1.32 Å for H, and at least 2.4 Å for metals) and no surface tensions. The values in a vacuum are on the same structures. There most ions with two or more negative charges don't bind their last electrons, which only the basis holds in. CCSD(T) is a composite estimate of its basis limit in a vacuum, with ωB97M-V's solvation energy added: Hartree–Fock in quadruple zeta, MP2's correlation extrapolated from triple and quadruple zeta (both by PySCF), and Psi4's DLPNO-CCSD(T) less its local MP2 in triple zeta, with its normal cut-offs, but for a tight one on pairs and looser ones on triples. The bases are jun-cc-pV(n+d)Z for H, B to F and Al to Cl, cc-pwCVnZ for the d block, and aug-cc-pwCVnZ less its highest diffuse shell for the heavier p block, with core potentials from Cu on. The d block's outer cores and the heavier p block's d shells are correlated, and other cores are frozen. On 14 small reactions of ours, the local approximation was 0.014 eV (0.6% of their mean size) from canonical CCSD(T) on average, and at most 0.04 eV (3%), and bound every complex a little too weakly.", "charges_and_bond_orders": "Charges, Wiberg's bond orders (both in intrinsic atomic orbitals) and frontier levels are ωB97M-V's in SMD. Atoms are numbered by their lines in that point's own structure, and angles are in degrees.", "free_energies": "A free energy adds to each method's energy the zero-point and thermal terms of a rigid rotor and harmonic oscillator, with Grimme's free-rotor entropy for soft modes, at 1 mol/L. Each state is the lowest arrangement that was found for it, with no symmetry number or entropy of conformers, so values are for one bond. Changes of conformer and of hydrogen bonds, the moves of protons away from an intermediate's centre or within the reactants' and products' complexes, and a metal's uptake of water are all taken to be fast.", "barriers_and_rates": "The barrier is the largest rise in free energy along the path, from the separate reactants, their complex, or any intermediate that is reached before that rise's top. B3LYP-D4, with estimated thermal terms, judges which minima off the path are so reached. But where such a minimum seemed deep enough to raise the barrier, and its way in lay within about 30 kJ/mol of that top, ωB97M-V at 25 °C settles it for all methods. Every method's barrier is along the path that is lowest by ωB97M-V, which needn't be its own lowest. Rates are Eyring's, with no tunnelling or recrossing. The continuum is that of pure water at 25 °C at every temperature, which is a rough stand-in for a hot or concentrated bath, and its own entropy is counted in the energy. Bringing molecules together costs a gas's entropy here, so a barrier from the separate reactants probably grows too fast with temperature, by roughly 15 kJ/mol in 100 K, and these rates give no reliable activation energy."}, "known_errors": "These calculations missed their check against measurements, in every method. On 31 measured rates of molecules in water, ωB97M-V's barriers are 13 kJ/mol (17%) off on average, which is over a hundredfold in rate. It orders 49 of 53 clearly different pairs of molecules' rates rightly, but its differences are about as far off as the measured ones are large. Against 19 etch rates of Si, Ge and their compounds, each taken as one site's barrier, it's 27 kJ/mol (30%) off, and orders only 16 of 21 clear pairs rightly, so it doesn't predict selectivities. Its 22 activation energies are 30 kJ/mol (51%) too low on average. No molecule tested an oxidation, fluoride's attack on Si, or any bond of Si or Ge but Si–O, and nothing tested HfO₂, ZrO₂, a low-k film or any III–V compound but AlN. For Si–Si and Si–H bonds, ωB97M-V's barriers are 4 kJ/mol (5%) off on average against five etch rates of silicon, in baths with no oxidant. The continuum alone hydrates a small ion too weakly, so with few waters the separate reactants lie too high, by tens of kJ/mol where there are none, and the levels above them are too low. The barrier can still be much higher, with so little water to carry a proton or hydrate the group that leaves. Water's own path also runs in such a bath, so a barrier above water's doesn't mean that this etchant slows the step. In our own tests, three new searches in place of the one, with an earlier and less thorough way of following them up, moved 102 barriers by 4 kJ/mol (6%) on average, 13 of them by over 10, and by at most 26. Converging and vibrating the structures again in a triple-zeta basis on every atom moved 21 smaller cases' barriers by 1.2 kJ/mol (1.4%) on average, and by at most 4. The forces leave out the grid's response. Adding it, on a finer grid, moved 34 structures' free energies by 0.3 kJ/mol on average (0.4% of a typical barrier), and by at most 3.", "separate_reactants": {"about": "The zero of every level is the cluster alone at 1 mol/L, and the etchant together with its waters at 1 mol/L, each in the continuum.", "cluster": {"centre": "Si2", "centre's_charge": 1.08, "centre's_neighbours": [{"atoms": "Si2–Si5", "group": "SiH₃, which leaves", "length_ang": 2.353, "bond_order": 0.93, "charge": 0.33}, {"atoms": "Si2–O1", "group": "OH", "length_ang": 1.664, "bond_order": 0.75, "charge": -0.91, "hydrogen_bonds_accepted": 0, "angle_from_the_leaving_atom": 111}, {"atoms": "Si2–O3", "group": "OH", "length_ang": 1.664, "bond_order": 0.75, "charge": -0.91, "hydrogen_bonds_accepted": 0, "angle_from_the_leaving_atom": 104}, {"atoms": "Si2–Si4", "group": "SiH₃", "length_ang": 2.353, "bond_order": 0.93, "charge": 0.33, "angle_from_the_leaving_atom": 115}], "highest_filled_eV": -9.265, "lowest_empty_eV": 0.773}, "etchant_with_its_waters": {"molecules": "OH⁻", "highest_filled_eV": -9.125}}, "mechanism": "associative: the centre takes a new group, and the bond breaks afterwards", "lowest_path_found": [{"point": "the reactants' complex", "molecules": "Si₃H₇O₂⁻ + H₂O", "free_energy_at_25_C_kJ_per_mol": {"ωB97M-V": -55.5, "PBE0-D3(BJ)": -60.5, "r²SCAN-D4": -66.4, "LC-ωPBE-D3(BJ)": -52.0, "CCSD(T)": -57.4, "ωB97M-V in C-PCM": -77.6}, "energy_without_thermal_terms_by_ωB97M-V_kJ_per_mol": -87.8, "centre": "Si2", "centre's_charge": 1.11, "centre's_neighbours": [{"atoms": "Si2–Si5", "group": "SiH₃, which leaves", "length_ang": 2.368, "bond_order": 0.88, "charge": 0.26}, {"atoms": "Si2–O1", "group": "OH", "length_ang": 1.692, "bond_order": 0.68, "charge": -0.93, "hydrogen_bonds_accepted": 0, "angle_from_the_leaving_atom": 101}, {"atoms": "Si2–O3", "group": "O", "length_ang": 1.593, "bond_order": 1.01, "charge": -1.14, "hydrogen_bonds_accepted": 1, "angle_from_the_leaving_atom": 113}, {"atoms": "Si2–Si4", "group": "SiH₃", "length_ang": 2.37, "bond_order": 0.88, "charge": 0.25, "angle_from_the_leaving_atom": 109}]}, {"point": "saddle 1", "what": "Between the two ends of its descents, Si2–O6 forms.", "unstable_mode_per_cm": "185i", "that_mode_mostly_changes": ["Si2–O6"], "free_energy_at_25_C_kJ_per_mol": {"ωB97M-V": -3.3, "PBE0-D3(BJ)": -1.9, "r²SCAN-D4": -9.3, "LC-ωPBE-D3(BJ)": 4.0, "CCSD(T)": 1.6, "ωB97M-V in C-PCM": -29.8}, "energy_without_thermal_terms_by_ωB97M-V_kJ_per_mol": -42.4, "centre": "Si2", "centre's_charge": 1.12, "centre's_neighbours": [{"atoms": "Si2–Si5", "group": "SiH₃, which leaves", "length_ang": 2.346, "bond_order": 0.9, "charge": 0.29}, {"atoms": "Si2–O1", "group": "OH", "length_ang": 1.675, "bond_order": 0.73, "charge": -0.93, "hydrogen_bonds_accepted": 0, "angle_from_the_leaving_atom": 115}, {"atoms": "Si2–O3", "group": "OH", "length_ang": 1.675, "bond_order": 0.73, "charge": -0.93, "hydrogen_bonds_accepted": 0, "angle_from_the_leaving_atom": 115}, {"atoms": "Si2–Si4", "group": "SiH₃", "length_ang": 2.374, "bond_order": 0.88, "charge": 0.28, "angle_from_the_leaving_atom": 106}, {"atoms": "Si2–O6", "group": "OH", "length_ang": 2.383, "bond_order": 0.19, "charge": -1.09, "hydrogen_bonds_accepted": 0, "angle_from_the_leaving_atom": 81}]}, {"point": "intermediate 1", "what": "an adduct", "molecules": "Si₃H₉O₃⁻", "free_energy_at_25_C_kJ_per_mol": {"ωB97M-V": -46.4, "PBE0-D3(BJ)": -42.8, "r²SCAN-D4": -49.2, "LC-ωPBE-D3(BJ)": -34.1, "CCSD(T)": -41.3, "ωB97M-V in C-PCM": -75.2}, "energy_without_thermal_terms_by_ωB97M-V_kJ_per_mol": -88.2, "centre": "Si2", "centre's_charge": 1.27, "centre's_neighbours": [{"atoms": "Si2–Si5", "group": "SiH₃, which leaves", "length_ang": 2.371, "bond_order": 0.84, "charge": 0.23}, {"atoms": "Si2–O1", "group": "OH", "length_ang": 1.71, "bond_order": 0.66, "charge": -0.93, "hydrogen_bonds_accepted": 0, "angle_from_the_leaving_atom": 121}, {"atoms": "Si2–O3", "group": "OH", "length_ang": 1.711, "bond_order": 0.66, "charge": -0.93, "hydrogen_bonds_accepted": 0, "angle_from_the_leaving_atom": 120}, {"atoms": "Si2–Si4", "group": "SiH₃", "length_ang": 2.498, "bond_order": 0.7, "charge": 0.12, "angle_from_the_leaving_atom": 90}, {"atoms": "Si2–O6", "group": "OH", "length_ang": 1.781, "bond_order": 0.56, "charge": -0.96, "hydrogen_bonds_accepted": 0, "angle_from_the_leaving_atom": 91}]}, {"point": "saddle 2", "what": "Between the two ends of its descents, Si2–Si5 breaks.", "unstable_mode_per_cm": "112i", "that_mode_mostly_changes": ["Si2–Si5"], "free_energy_at_25_C_kJ_per_mol": {"ωB97M-V": -46.3, "PBE0-D3(BJ)": -42.1, "r²SCAN-D4": -47.2, "LC-ωPBE-D3(BJ)": -28.0, "CCSD(T)": -37.9, "ωB97M-V in C-PCM": -77.3}, "energy_without_thermal_terms_by_ωB97M-V_kJ_per_mol": -85.6, "centre": "Si2", "centre's_charge": 1.42, "centre's_neighbours": [{"atoms": "Si2–Si5", "group": "SiH₃, which leaves", "length_ang": 2.987, "bond_order": 0.34, "charge": -0.16}, {"atoms": "Si2–O1", "group": "OH", "length_ang": 1.68, "bond_order": 0.69, "charge": -0.92, "hydrogen_bonds_accepted": 0, "angle_from_the_leaving_atom": 79}, {"atoms": "Si2–O3", "group": "OH", "length_ang": 1.705, "bond_order": 0.65, "charge": -0.94, "hydrogen_bonds_accepted": 0, "angle_from_the_leaving_atom": 177}, {"atoms": "Si2–Si4", "group": "SiH₃", "length_ang": 2.323, "bond_order": 0.91, "charge": 0.29, "angle_from_the_leaving_atom": 78}, {"atoms": "Si2–O6", "group": "OH", "length_ang": 1.677, "bond_order": 0.7, "charge": -0.92, "hydrogen_bonds_accepted": 0, "angle_from_the_leaving_atom": 85}]}, {"point": "intermediate 2", "what": "an intermediate with the bond broken and a new group on the centre", "molecules": "Si₂H₆O₃ + SiH₃⁻", "free_energy_at_25_C_kJ_per_mol": {"ωB97M-V": -77.5, "PBE0-D3(BJ)": -73.1, "r²SCAN-D4": -81.9, "LC-ωPBE-D3(BJ)": -58.2, "CCSD(T)": -70.9, "ωB97M-V in C-PCM": -110.5}, "energy_without_thermal_terms_by_ωB97M-V_kJ_per_mol": -106.2, "centre": "Si2", "centre's_charge": 1.56, "centre's_neighbours": [{"atoms": "Si2–Si5", "group": "SiH₃, which leaves", "length_ang": 4.224, "bond_order": 0, "charge": -0.27}, {"atoms": "Si2–O1", "group": "OH", "length_ang": 1.634, "bond_order": 0.79, "charge": -0.95, "hydrogen_bonds_accepted": 0, "angle_from_the_leaving_atom": 44}, {"atoms": "Si2–O3", "group": "OH", "length_ang": 1.655, "bond_order": 0.73, "charge": -0.92, "hydrogen_bonds_accepted": 0, "angle_from_the_leaving_atom": 131}, {"atoms": "Si2–Si4", "group": "SiH₃", "length_ang": 2.346, "bond_order": 0.89, "charge": 0.25, "angle_from_the_leaving_atom": 67}, {"atoms": "Si2–O6", "group": "OH", "length_ang": 1.655, "bond_order": 0.72, "charge": -0.92, "hydrogen_bonds_accepted": 0, "angle_from_the_leaving_atom": 127}], "imaginary_modes_counted_as_real_per_cm": ["47i"]}, {"point": "saddle 3", "what": "Between the two ends of its descents, H8 moves from O3 to Si5.", "unstable_mode_per_cm": "1133i", "that_mode_mostly_changes": ["O3–H8", "Si5–H8"], "free_energy_at_25_C_kJ_per_mol": {"ωB97M-V": -70.7, "PBE0-D3(BJ)": -70.2, "r²SCAN-D4": -85.0, "LC-ωPBE-D3(BJ)": -55.4, "CCSD(T)": -63.3, "ωB97M-V in C-PCM": -100.5}, "energy_without_thermal_terms_by_ωB97M-V_kJ_per_mol": -90.1, "centre": "Si2", "centre's_charge": 1.55, "centre's_neighbours": [{"atoms": "Si2–Si5", "group": "SiH₃, which leaves", "length_ang": 4.11, "bond_order": 0, "charge": -0.04}, {"atoms": "Si2–O1", "group": "OH", "length_ang": 1.665, "bond_order": 0.7, "charge": -0.93, "hydrogen_bonds_accepted": 0, "angle_from_the_leaving_atom": 132}, {"atoms": "Si2–O3", "group": "OH", "length_ang": 1.609, "bond_order": 0.89, "charge": -1.03, "hydrogen_bonds_accepted": 0, "angle_from_the_leaving_atom": 41}, {"atoms": "Si2–Si4", "group": "SiH₃", "length_ang": 2.351, "bond_order": 0.87, "charge": 0.23, "angle_from_the_leaving_atom": 70}, {"atoms": "Si2–O6", "group": "OH", "length_ang": 1.665, "bond_order": 0.7, "charge": -0.93, "hydrogen_bonds_accepted": 0, "angle_from_the_leaving_atom": 127}], "other_changing_bonds": [{"atoms": "O3–H8", "length_ang": 1.216, "bond_order": 0.4}, {"atoms": "Si5–H8", "length_ang": 1.866, "bond_order": 0.52}], "other_imaginary_modes_counted_as_real_per_cm": ["16i"]}, {"point": "the products' complex", "molecules": "Si₂H₅O₃⁻ + SiH₄", "free_energy_at_25_C_kJ_per_mol": {"ωB97M-V": -157.7, "PBE0-D3(BJ)": -138.3, "r²SCAN-D4": -156.1, "LC-ωPBE-D3(BJ)": -141.1, "CCSD(T)": -154.0, "ωB97M-V in C-PCM": -171.9}, "energy_without_thermal_terms_by_ωB97M-V_kJ_per_mol": -186.0, "centre": "Si2", "centre's_charge": 1.53, "centre's_neighbours": [{"atoms": "Si2–Si5", "group": "SiH₄, which leaves", "length_ang": 4.447, "bond_order": 0, "charge": 0.57}, {"atoms": "Si2–O1", "group": "O", "length_ang": 1.575, "bond_order": 1.1, "charge": -1.22, "hydrogen_bonds_accepted": 0}, {"atoms": "Si2–O3", "group": "OH", "length_ang": 1.682, "bond_order": 0.66, "charge": -0.94, "hydrogen_bonds_accepted": 0}, {"atoms": "Si2–Si4", "group": "SiH₃", "length_ang": 2.359, "bond_order": 0.83, "charge": 0.2}, {"atoms": "Si2–O6", "group": "OH", "length_ang": 1.681, "bond_order": 0.66, "charge": -0.94, "hydrogen_bonds_accepted": 0}]}], "barrier": {"at_25_C_kJ_per_mol": {"ωB97M-V": 52.3, "PBE0-D3(BJ)": 58.6, "r²SCAN-D4": 57.0, "LC-ωPBE-D3(BJ)": 56.0, "CCSD(T)": 59.0, "ωB97M-V in C-PCM": 47.8}, "range_over_the_methods_kJ_per_mol": 11.2, "that_range_as_percent_of_ωB97M-V's_barrier": 21, "by_ωB97M-V_it_runs": "from the reactants' complex to saddle 1", "its_parts_by_ωB97M-V_kJ_per_mol": {"energy_in_a_vacuum": 15.2, "the_continuum": 30.2, "zero_point_energy": 0.7, "thermal_enthalpy": -4.1, "minus_T_times_entropy": 10.3}, "the_same_rise_by_the_structures'_B3LYP-D4_kJ_per_mol": 66.6}, "rates": [{"celsius": 25, "barrier_by_ωB97M-V_kJ_per_mol": 52.3, "log10_of_the_rate_per_second_with_1_mol_per_L_of_etchant": {"ωB97M-V": 3.6, "PBE0-D3(BJ)": 2.5, "r²SCAN-D4": 2.8, "LC-ωPBE-D3(BJ)": 3.0, "CCSD(T)": 2.5, "ωB97M-V in C-PCM": 4.4}, "log10_of_the_dilute_rate_constant_from_the_separate_reactants_by_ωB97M-V_L_per_mol_s": "so high that the reactants' meeting would limit it"}, {"celsius": 80, "barrier_by_ωB97M-V_kJ_per_mol": 53.6, "log10_of_the_rate_per_second_with_1_mol_per_L_of_etchant": {"ωB97M-V": 4.9, "PBE0-D3(BJ)": 4.0, "r²SCAN-D4": 4.2, "LC-ωPBE-D3(BJ)": 4.4, "CCSD(T)": 3.9, "ωB97M-V in C-PCM": 5.6}}], "net_reaction": {"about": "That bond's reaction with the neutral reagent, between separate molecules in the continuum with no explicit water, each at 1 mol/L but for water, which is pure. Against eight measured equilibria, ωB97M-V's net reactions are 28 kJ/mol (109%) too favourable for the four in which HF replaces a borate's OH, and 6 (47%) off on average for the rest.", "smiles": "O + O[Si](O)([SiH3])[SiH3] >> O[Si](O)(O)[SiH3] + [SiH4]", "free_energy_at_25_C_kJ_per_mol": {"ωB97M-V": -127.6, "PBE0-D3(BJ)": -106.6, "r²SCAN-D4": -122.2, "LC-ωPBE-D3(BJ)": -113.1, "CCSD(T)": -122.5, "ωB97M-V in C-PCM": -131.7}, "energy_without_thermal_terms_by_ωB97M-V_kJ_per_mol": -112.7}, "starts_in_the_search": 13374, "series": ["Si–SiH₃, with OH or SiH₃ on the centre, in which what changes is the number of SiH₃ groups on the centre", "Si(SiH₃)–SiH₃, with H or OH on the centre, in which what changes is the number of OH groups on the centre", "Si(SiH₃)–SiH₃, with OH or F on the centre, in which what changes is the number of F groups on the centre", "M(OH)₂ with two M′H₃ groups, one of which leaves, in which what changes is the elements M and M′", "Si(SiH₃)(OH)₂–SiH₃ with each etchant"], "structures_ang": {"the separate cluster": ["O -1.272 -1.494 0.429", "Si -0.250 -0.180 0.429", "O -0.117 0.490 1.946", "Si -1.259 1.321 -1.077", "Si 1.951 -0.820 -0.104", "H -1.014 -2.288 0.924", "H -0.899 0.903 2.347", "H -2.605 1.724 -0.587", "H -0.422 2.542 -1.217", "H -1.409 0.693 -2.417", "H 2.867 0.349 -0.034", "H 1.998 -1.378 -1.482", "H 2.433 -1.861 0.844"], "the reactants' complex": ["O -0.523 1.206 -1.672", "Si -0.336 0.465 -0.164", "O -1.656 -0.208 0.420", "Si 0.497 2.130 1.303", "Si 1.378 -1.099 -0.635", "O -1.912 -2.807 0.198", "H -1.142 1.952 -1.714", "H -1.817 -1.801 0.258", "H 0.790 1.577 2.658", "H 1.761 2.759 0.818", "H -0.485 3.239 1.498", "H 0.984 -2.071 -1.697", "H 1.729 -1.897 0.575", "H 2.639 -0.445 -1.095", "H -1.908 -2.999 -0.751"], "saddle 1": ["O 0.616 -1.424 1.211", "Si -0.203 -0.200 0.415", "O -1.296 0.702 1.307", "Si -1.714 -1.499 -0.875", "Si 1.079 1.014 -1.129", "O 1.191 0.986 1.941", "H 1.269 -0.950 1.768", "H -0.728 1.269 1.871", "H -0.996 -2.420 -1.807", "H -2.639 -2.356 -0.072", "H -2.583 -0.642 -1.737", "H 0.937 2.484 -0.928", "H 0.694 0.741 -2.547", "H 2.528 0.683 -1.014", "H 1.846 1.610 1.597"], "intermediate 1": ["O -0.464 -1.624 -1.078", "Si -0.125 -0.580 0.234", "O -1.311 -0.378 1.450", "Si -1.371 1.173 -1.038", "Si 1.811 0.789 0.216", "O 0.748 -1.835 1.149", "H -0.019 -2.483 -1.000", "H -1.109 -0.876 2.258", "H -1.463 2.527 -0.385", "H -0.849 1.506 -2.411", "H -2.816 0.839 -1.306", "H 3.100 0.287 0.792", "H 1.521 2.069 0.935", "H 2.129 1.204 -1.186", "H 0.220 -2.619 1.369"], "saddle 2": ["O -1.459 -1.252 0.363", "Si -0.652 0.178 0.718", "O -1.895 1.072 1.468", "Si -0.143 1.636 -1.017", "Si 1.484 -1.327 -0.729", "O 0.360 0.068 2.050", "H -2.406 -1.215 0.574", "H -2.198 0.744 2.329", "H -0.200 0.933 -2.327", "H -1.019 2.849 -1.151", "H 1.244 2.143 -0.831", "H 2.020 -2.563 -0.016", "H 2.793 -0.834 -1.330", "H 0.901 -2.004 -1.957", "H 1.171 -0.427 1.856"], "intermediate 2": ["O -0.149 -0.506 1.646", "Si 0.583 0.896 1.236", "O 2.094 0.991 1.903", "Si 0.652 1.174 -1.092", "Si -1.340 -2.234 -0.849", "O -0.128 2.191 1.983", "H -0.530 -1.080 0.881", "H 2.728 0.294 1.677", "H -0.712 1.162 -1.683", "H 1.286 2.482 -1.421", "H 1.457 0.102 -1.736", "H -1.868 -3.660 -0.702", "H -2.541 -1.664 -1.601", "H -0.459 -2.486 -2.070", "H -1.073 2.338 1.828"], "saddle 3": ["O -0.738 -0.265 2.869", "Si -0.103 0.470 1.517", "O -1.227 0.988 0.489", "Si 1.398 -0.990 0.446", "Si -1.033 0.162 -2.474", "O 0.740 1.695 2.266", "H -1.369 -0.984 2.716", "H -1.148 0.657 -0.679", "H 2.075 -0.331 -0.705", "H 2.461 -1.460 1.379", "H 0.701 -2.197 -0.078", "H -0.955 -1.319 -2.783", "H 0.167 0.664 -3.250", "H -2.154 0.577 -3.405", "H 1.186 2.333 1.690"], "the products' complex": ["O -1.307 -0.143 1.835", "Si 0.007 0.689 1.587", "O 0.722 1.361 2.953", "Si 1.664 -0.598 0.509", "Si -1.462 -0.687 -2.378", "O -0.174 2.115 0.716", "H -1.694 -1.611 -1.243", "H 0.867 0.746 3.687", "H 2.933 0.147 0.251", "H 1.212 -1.114 -0.817", "H 2.043 -1.800 1.310", "H -1.044 0.640 -1.867", "H -0.404 -1.234 -3.261", "H -2.718 -0.536 -3.156", "H -0.644 2.025 -0.126"]}, "run_times": ["search by a learned potential (OrbMol-v2) plus a model of solvation, 3 runs (11 to 15 atoms): 25 to 919 s each on 16 vCPUs (AMD EPYC).", "convergence of saddles, with the descents to their ends, by B3LYP-D4 in C-PCM water, in PySCF, 3 runs (15 atoms): 434 to 496 s each on 4 vCPUs (AMD EPYC, Intel Xeon).", "relaxation of the lowest candidates by B3LYP-D4 in C-PCM water, in PySCF, 10 runs (2 to 15 atoms): 13 to 305 s each on 4 vCPUs (AMD EPYC, Intel Xeon).", "vibrations by B3LYP-D4 in C-PCM water, in PySCF, 7 runs (15 atoms): 98 to 158 s each on 16 vCPUs (AMD EPYC, Intel Xeon).", "vibrations by B3LYP-D4 in C-PCM water, in PySCF, 5 runs (2 to 13 atoms): 4 to 368 s each on 4 vCPUs (AMD EPYC).", "search by a learned potential (OrbMol-v2) plus a model of solvation, 3 runs (2 to 5 atoms): 10 to 16 s each on 4 vCPUs (AMD EPYC).", "def2-TZVPD single points in PySCF, in four functionals in SMD water, and in ωB97M-V also in C-PCM and a vacuum, 12 runs (2 to 15 atoms): 11 to 248 s each on 4 vCPUs (AMD EPYC, Intel Xeon)."]}